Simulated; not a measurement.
{"formula": "K4P2S6·4H2O", "space_group": "P2_1/c", "property": "electronic permittivity and Born charges", "method": {"name": "HSE06 perturbation theory, with the ions held, on the structure from r²SCAN", "program": "dft", "known_error": "In our tests of HSE06 on 19 crystals without moments, the electronic permittivity was typically 2% from the measured one, and at worst 35% too low, but no tested crystal was molecular or hydrogen-bonded."}, "notes": ["The indices and the reflectance, at normal incidence, hold well below the gap and above the vibrations, and the polarisability is by Clausius and Mossotti's relation. A single permittivity is a mean over directions, and the single index and the reflectance follow from the mean electronic permittivity. The principal indices are listed lowest first, and the birefringence is their spread.", "Tensors have x along a and y in the plane of a and b, and a Born tensor is that of the atom at its site's listed position, with a row for each direction of the field. An element's sites are numbered in the structure's order.", "The structure's stability wasn't tested in HSE06.", "The remaining notes are on the crystal's structure and ground state.", "The gap in r²SCAN is typically 20 to 30% too narrow, by our tests."], "caution": "Some of these results are doubtful; see the notes after them.", "structure": {"cell": {"a": 7.919, "b": 11.332, "c": 11.64, "beta": 129.11}, "sites": [["K", "4e", -0.0002, 0.2255, 0.4003], ["K", "4e", 0.4806, 0.6514, 0.5303], ["H", "4e", 0.087, 0.004, 0.9153], ["H", "4e", 0.1351, 0.0128, 0.71], ["H", "4e", 0.2312, 0.0536, 0.0765], ["H", "4e", 0.3289, 0.5132, 0.2129], ["P", "4e", 0.3583, 0.5348, 0.8865], ["O", "4e", 0.2165, 0.0517, 0.9865], ["O", "4e", 0.2669, 0.5359, 0.26], ["S", "4e", 0.1603, 0.6236, 0.9109], ["S", "4e", 0.2108, 0.1105, 0.2563], ["S", "4e", 0.4869, 0.6445, 0.8225]], "relaxed_in": "r²SCAN", "starting_structure": "a calculated one from the Materials Project"}, "values": {"electronic_permittivity": 3.12, "refractive_index": 1.77, "principal_refractive_indices": [1.757, 1.758, 1.784], "birefringence": 0.027, "reflectance_below_the_gap": 0.077, "electronic_polarisability_Å3_per_formula_unit": 40.1, "electronic_permittivity_tensor": [[3.18, 0, 0.03], [0, 3.09, 0], [0.03, 0, 3.1]], "born_charges_e": [{"site": "K1", "mean": 1.23, "tensor": [[1.23, -0.08, 0.04], [-0.13, 1.3, -0.16], [0.04, -0.09, 1.18]]}, {"site": "K2", "mean": 1.26, "tensor": [[1.15, 0.02, -0.03], [0.07, 1.4, -0.1], [-0.03, -0.05, 1.21]]}, {"site": "H1", "mean": 0.55, "tensor": [[0.36, 0.15, 0.31], [0.07, 0.36, 0.21], [0.4, 0.44, 0.93]]}, {"site": "H2", "mean": 0.59, "tensor": [[1.03, -0.52, 0.44], [-0.27, 0.36, -0.09], [0.3, -0.15, 0.39]]}, {"site": "H3", "mean": 0.56, "tensor": [[0.42, -0.09, -0.32], [-0.02, 0.27, -0.02], [-0.48, 0.12, 0.97]]}, {"site": "H4", "mean": 0.52, "tensor": [[0.83, -0.29, -0.18], [-0.18, 0.38, -0.03], [-0.14, -0.01, 0.36]]}, {"site": "P", "mean": 2.0, "tensor": [[2.27, 0.03, -0.16], [-0.01, 2.1, 0.31], [-0.05, 0.37, 1.61]]}, {"site": "O1", "mean": -1.19, "tensor": [[-0.93, -0.05, -0.04], [-0.01, -0.92, -0.1], [0.03, -0.31, -1.71]]}, {"site": "O2", "mean": -1.18, "tensor": [[-1.65, -0.14, -0.15], [-0.04, -0.96, -0.01], [-0.12, -0.07, -0.94]]}, {"site": "S1", "mean": -1.48, "tensor": [[-2.18, 0.56, -0.04], [0.66, -1.31, -0.08], [-0.17, -0.01, -0.94]]}, {"site": "S2", "mean": -1.45, "tensor": [[-0.88, 0.09, -0.13], [0.04, -1.61, 0.51], [-0.09, 0.53, -1.86]]}, {"site": "S3", "mean": -1.41, "tensor": [[-1.67, -0.46, 0.26], [-0.52, -1.37, 0.31], [0.31, 0.3, -1.21]]}]}, "ground_state": {"method": "r²SCAN", "program": "dft", "energy_above_hull_meV_per_atom": 7, "magnetic_order": "none"}, "notes_on_the_results": {"notes": ["Those differ slightly, which adds to the error of any difference between the runs, and can by itself fail a check.", "The field's k-mesh was a little too coarse. So HSE06's response is corrected by two thirds of the change that r²SCAN shows from that mesh to a converged one, since HSE06's electronic permittivity changed by about that share in our tests. Uncorrected, the mean electronic permittivity is 3.08."]}, "run_times": {"this_property": ["HSE06 single point (48 atoms, 4 k-points): 29 s on 16 vCPUs (Intel Xeon).", "HSE06 DFPT permittivity and Born charges with their ground state (48 atoms, 4 k-points): 12 min on 32 vCPUs (Intel Xeon).", "r²SCAN DFPT permittivity and Born charges with their ground state (48 atoms, 4 k-points): 1.7 min on 16 vCPUs (Intel Xeon).", "r²SCAN DFPT permittivity and Born charges with their ground state (48 atoms, 12 k-points, further k-points of its own for the field's response): 38 s on 16 vCPUs (Intel Xeon).", "Together these used 7.3 vCPU-hours."]}}